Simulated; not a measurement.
{"formula": "Mo2Mn3Fe", "space_group": "P6_3/mmc", "property": "optical response and colour of a metal", "method": {"name": "r²SCAN", "program": "dft", "known_error": "In our tests on 21 metals, its reflectance near 633 nm missed the measured one by 4 percentage points in the median, but by 19 to 28 in copper, TiN and AuAl₂, and in an earlier test by 38 in VN."}, "notes": ["The spectrum is that of independent particles, without local fields or spin–orbit coupling. The free electrons' damping isn't calculated, but taken as 0.1 eV. The transitions between bands are smeared by 0.1 eV, and their lifetimes, which would smooth peaks and dips, are left out.", "A reflectance is a flat surface's at normal incidence, and the colour is that of its mirror reflection in daylight. They and ε are means over polarisations. The film is free-standing and has that mean ε, and the sunlight is AM1.5G. The sphere is far smaller than the wavelength, and a value for a range is a mean over photon energy.", "These are the figures of the magnetic order that is given, and can change much with that order. The plasma energy and colour can be far off if the moments are false. Its magnetic order, with its orbitals, has less symmetry than the structure, and so adds to any difference between polarisations. Domains, or warmth, would average that part out.", "The lowest plasmon is taken as the first energy at which ε₁ rises through zero with an ε₂ under 2, or under 5 if that zero is sharp. The strongest peak of energy loss can lie far higher. Over 8 eV ε₁ often grazes zero, so the plasmon can be many eV wide, and another zero could have counted. Its energy hasn't been tested against measurement.", "The remaining notes are on the crystal's structure and ground state.", "r²SCAN puts the magnetic metals Cr, Fe and Co too low in energy beside many of their compounds, so one that has been made can seem unstable, most of all where that element is among its competing phases.", "r²SCAN can give a metal moments that are too large, or that the real one lacks, and can choose the wrong order."], "caution": "The crystal's structure or ground state is in some doubt; see the notes after the results.", "structure": {"cell": {"a": 4.777, "c": 7.826}, "sites": [["Mo", "4f", "1/3", "2/3", 0.0652], ["Mn", "6h", 0.8296, 0.6592, 0.25], ["Fe", "2a", 0, 0, 0]], "relaxed_in": "r²SCAN", "starting_structure": "a calculated one from the Open Quantum Materials Database"}, "values": {"unscreened_plasma_energy_of_free_electrons_eV": 2.48, "polarisation_of_plasmon_and_onset": "along c", "lowest_plasmon_eV": 10.13, "interband_onset_eV": null, "reflectance_percent": {"450 nm": 61, "550 nm": 63, "633 nm": 62, "650 nm": 62}, "permittivity_at_633_nm": {"ε1": 5.6, "ε2": 39}, "interband_ε2": {"0.5 eV": 91, "0.75 eV": 67, "1 eV": 62, "1.25 eV": 51, "1.5 eV": 42, "2 eV": 39, "3 eV": 26, "5 eV": 12}, "colour_CIELAB": {"L*": 83, "a*": 0, "b*": 1, "C*": 1}, "sunlight_absorbed_by_an_opaque_piece_percent": 36, "daylight_through_a_10_nm_film_percent": 11, "width_of_hyperbolic_range_eV": null, "absorption_of_a_small_sphere_in_water_um2_per_um3": {"400 to 700 nm": 8.2, "700 to 1350 nm": 3.0}, "mean_interband_ε2_from_800_to_2500_nm": 60}, "ground_state": {"method": "r²SCAN", "program": "dft", "energy_above_hull_meV_per_atom": 144, "magnetic_order": "ferrimagnetic"}, "notes_on_the_results": {"notes": ["The free electrons' plasma energy is 2.48 eV (2.3 across c and 2.7 along c). The plasmon is given for light polarised along c, where the crystal conducts best. That polarisation's ε₁ first rises through zero at 0.30 eV, but with an ε₂ of 158 that is too damped to count as a plasmon. The lowest zero that is sharp, or has little loss, is the plasmon at 10.13 eV.", "For light polarised along c, the ε₂ of the transitions between bands is already over 1 at 0.3 eV, the lowest energy that is looked at, so no onset is given. A clear window, in which it stays under 1 just above the plasmon, is looked for only where the plasmon lies under 5 eV.", "The absorption of a small sphere of it in water has no strong, clear peak between 0.5 and 5 eV, but rises to 38 μm² per μm³ by 5 eV. The sphere's plasmon needs ε₁ near −3.5 and a small ε₂.", "From 2.11 eV to 2.55 eV, ε₁ is negative for one polarisation and positive for another, and that is the widest of several such stretches. But to count as hyperbolic it has to be larger in size than ε₂ in both, and no such range is 0.05 eV wide. Within that stretch it comes nearest at 2.30 eV, where ε is 0.07 + 35i across c and −1.8 + 35i along c.", "The order of its spins splits polarisations that the structure makes alike, so its contrast between polarisations and any hyperbolic range may owe something to that order, and aren't given as values.", "The remaining notes are on the crystal's structure and ground state.", "A non-collinear magnetic order, of which none was calculated, is likely to be lower.", "In its magnetic order, a distortion strains the crystal by up to 1.3% and shifts atoms by up to 0.02 Å, which is averaged out in the structure that is given."]}, "run_times": {"this_property": ["r²SCAN single point with independent-particle optics (12 atoms, 576 k-points, 144-point k-mesh for the optics, 201 bands, k·p interpolation between the k-points, spin-polarised): 1.9 min on 16 vCPUs (AMD EPYC)."]}}